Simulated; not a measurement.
{"title": "The residual resistivity of amorphous Ta60Ti15N25", "composition, at.%": {"Ta": 60.0, "Ti": 15.0, "N": 25.0}, "series": ["The residual resistivity of amorphous Ta–Ti–N with Ta:Ti about 4:1", "The residual resistivity of amorphous Ta–Ti–N with about 25 at.% N"], "method": "The Kubo–Greenwood formula, summed by our own script on the levels and velocities of plane-wave PAW DFT in VASP 6.6.1, in r²SCAN, PBEsol and LDA, all on structures that PBEsol relaxed at 520 eV on 2×2×2 k-points. Each method has one self-consistent run on each cell, on 8 other inequivalent k-points, at 400 eV, with a Gaussian smearing of 0.1 eV and the PBE PAW datasets N, Ti_pv and Ta. The runs have no spin, and no moments were tried. A periodic cell conducts perfectly by itself, so each one's conductivity, as a mean over directions, was summed with an added scattering rate η of 0.1 to 0.5 eV (a Lorentzian's half width), and fitted to 1/(ρ + aη) + cη. The result is the cells' mean ρ, and the extrapolation is our own. The atoms are at rest, so it leaves out phonons, as well as grain boundaries, surfaces, spin–orbit coupling and localisation beyond the cell.", "structures found by": "Three glasses of 140 atoms in a cube were quenched on the learned potential PET-MAD-XS, which has no spin, with every mass set to 40 u. Each random packing was held at 4200 K for 4 ps, cooled to 1260 K at a fixed volume, in 20 ps, and then further at zero pressure. The learned potential PET-MAD relaxed its atoms, and PBEsol then relaxed those and its volume. That is a far faster quench than any real one, and a deposited film may be less dense, differently ordered, partly crystalline or of several phases.", "our tests": "We haven't tested the size of the glass's cell, or the speed of its quench.", "lab check": "This method missed its lab check on glasses. r²SCAN (or PBEsol, for one with moments) was off by a factor of 1.5 on average, where our limit for passing is 1.35, against the measured resistivities of 14 amorphous alloys of transition metals with Si, Al or N. It was too low for 12 of them, and sevenfold too low for the richest in Si. It also put two of Ti with Si in the wrong order, among three pairs that differ only in composition. All were of two elements, only one had N, and none had Cu, Ru, Rh, Ir, B, C, O or two transition metals.", "results": {"r²SCAN": {"the residual resistivity, in µΩ·cm": 197, "the same from each cell alone, µΩ·cm": [186, 207, 199], "the same from η of 0.2 to 0.6 eV, µΩ·cm": 195, "states at the Fermi level, per eV and atom": 0.55}, "PBEsol": {"the residual resistivity, in µΩ·cm": 181, "the same from each cell alone, µΩ·cm": [171, 191, 181], "the same from η of 0.2 to 0.6 eV, µΩ·cm": 179, "states at the Fermi level, per eV and atom": 0.6}, "LDA": {"the residual resistivity, in µΩ·cm": 176, "the same from each cell alone, µΩ·cm": [166, 186, 176], "the same from η of 0.2 to 0.6 eV, µΩ·cm": 174, "states at the Fermi level, per eV and atom": 0.61}}, "the methods' range, as % of their mean": 11, "each element's rough share of the states at the Fermi level within the atoms' spheres, in r²SCAN, %": {"Ta": 76, "Ti": 21, "N": 3}, "the relaxed cells, in PBEsol": {"density, g/cm³": 13.6, "shortest and typical distance from an atom of the first element to the nearest of the second, Å": {"Ti–Ti": [2.66, 2.87], "Ti–N": [1.88, 2.03], "Ti–Ta": [2.53, 2.73], "N–N": [2.6, 2.91], "N–Ta": [1.98, 2.08], "Ta–Ta": [2.53, 2.75]}}, "the first cell": {"vectors, Å": [[12.657, 0.0, 0.0], [0.0, 12.657, 0.0], [0.0, 0.0, 12.657]], "atoms, Å": [["N", 10.61, 9.18, 3.97], ["N", 2.53, 6.37, 1.59], ["N", 8.26, 6.01, 9.1], ["N", 8.75, 1.56, 10.0], ["N", 10.13, 8.23, 8.1], ["N", 4.71, 8.06, 9.76], ["N", 9.45, 10.3, 1.68], ["N", 1.89, 8.73, 12.3], ["N", 8.66, 12.51, 3.38], ["N", 1.82, 8.67, 4.58], ["N", 7.12, 9.41, 10.41], ["N", 9.71, 4.98, 11.36], ["N", 3.45, 12.6, 12.16], ["N", 2.4, 1.25, 6.17], ["N", 5.98, 0.49, 4.49], ["N", 5.28, 0.36, 8.47], ["N", 10.35, 2.08, 4.13], ["N", 12.57, 0.59, 10.6], ["N", 7.39, 11.03, 7.91], ["N", 4.59, 8.45, 6.04], ["N", 3.01, 3.13, 3.77], ["N", 0.67, 1.33, 3.77], ["N", 12.36, 11.49, 4.41], ["N", 9.48, 4.9, 1.54], ["N", 5.65, 4.54, 3.35], ["N", 2.08, 6.9, 8.98], ["N", 3.22, 10.28, 1.27], ["N", 5.35, 1.84, 0.71], ["N", 7.27, 2.03, 6.19], ["N", 11.22, 4.77, 6.7], ["N", 3.89, 5.99, 6.48], ["N", 10.95, 10.78, 6.9], ["N", 11.95, 2.96, 11.54], ["N", 4.4, 7.13, 12.22], ["N", 2.35, 3.59, 11.56], ["Ti", 0.06, 9.69, 3.93], ["Ti", 3.04, 12.18, 1.66], ["Ti", 7.86, 5.82, 11.58], ["Ti", 3.29, 10.61, 11.92], ["Ti", 3.22, 7.19, 5.03], ["Ti", 8.77, 1.02, 5.01], ["Ti", 10.2, 3.48, 0.35], ["Ti", 8.67, 3.36, 10.75], ["Ti", 0.24, 11.0, 6.51], ["Ti", 6.01, 11.21, 9.38], ["Ti", 6.74, 7.56, 9.33], ["Ti", 5.98, 3.37, 12.07], ["Ti", 3.32, 5.11, 0.09], ["Ti", 11.51, 9.69, 8.74], ["Ti", 1.45, 8.79, 8.35], ["Ti", 1.11, 2.27, 10.38], ["Ti", 3.93, 7.55, 7.99], ["Ti", 6.47, 0.08, 6.65], ["Ti", 9.81, 7.02, 9.8], ["Ti", 10.11, 11.03, 3.53], ["Ti", 0.97, 9.87, 1.07], ["Ta", 10.96, 1.87, 9.82], ["Ta", 10.96, 9.01, 11.51], ["Ta", 0.04, 3.8, 7.99], ["Ta", 11.48, 6.63, 7.58], ["Ta", 10.64, 6.47, 12.45], ["Ta", 8.7, 9.54, 9.13], ["Ta", 12.59, 5.13, 5.01], ["Ta", 3.3, 2.0, 12.54], ["Ta", 8.68, 12.34, 9.13], ["Ta", 11.06, 11.74, 10.61], ["Ta", 4.29, 4.39, 5.11], ["Ta", 3.01, 9.79, 6.15], ["Ta", 0.13, 12.31, 2.39], ["Ta", 0.6, 7.9, 5.98], ["Ta", 5.05, 5.95, 10.67], ["Ta", 10.68, 8.96, 6.12], ["Ta", 2.87, 9.81, 3.25], ["Ta", 3.38, 8.2, 1.01], ["Ta", 10.84, 8.65, 1.79], ["Ta", 9.68, 4.6, 8.19], ["Ta", 7.47, 2.09, 1.27], ["Ta", 5.87, 6.83, 6.22], ["Ta", 7.02, 6.05, 4.04], ["Ta", 10.7, 2.89, 6.07], ["Ta", 9.06, 0.82, 11.98], ["Ta", 7.97, 11.92, 1.5], ["Ta", 10.82, 0.07, 7.52], ["Ta", 4.5, 11.52, 4.57], ["Ta", 1.95, 1.92, 2.23], ["Ta", 5.48, 2.36, 7.46], ["Ta", 1.13, 7.38, 2.94], ["Ta", 9.59, 5.62, 5.42], ["Ta", 8.51, 2.11, 7.89], ["Ta", 11.56, 4.62, 10.38], ["Ta", 7.48, 4.21, 6.3], ["Ta", 0.09, 7.06, 10.0], ["Ta", 6.56, 1.34, 9.93], ["Ta", 8.18, 10.95, 11.56], ["Ta", 6.93, 4.39, 9.22], ["Ta", 0.77, 9.79, 10.89], ["Ta", 4.1, 3.25, 10.22], ["Ta", 4.09, 1.57, 4.91], ["Ta", 8.45, 7.26, 7.25], ["Ta", 2.03, 5.02, 10.02], ["Ta", 7.0, 4.7, 1.64], ["Ta", 9.26, 3.74, 3.37], ["Ta", 11.72, 0.65, 4.87], ["Ta", 7.19, 11.27, 4.2], ["Ta", 11.9, 1.3, 0.08], ["Ta", 0.64, 1.09, 7.31], ["Ta", 1.84, 4.71, 2.75], ["Ta", 4.53, 3.17, 2.21], ["Ta", 9.97, 1.06, 2.26], ["Ta", 1.93, 5.74, 7.21], ["Ta", 5.51, 0.57, 2.47], ["Ta", 1.27, 12.44, 12.08], ["Ta", 1.86, 12.37, 4.72], ["Ta", 2.87, 7.74, 10.76], ["Ta", 0.63, 3.88, 0.19], ["Ta", 3.67, 0.43, 9.99], ["Ta", 4.35, 6.12, 2.77], ["Ta", 0.77, 6.88, 0.17], ["Ta", 4.68, 4.86, 8.03], ["Ta", 1.03, 11.93, 9.24], ["Ta", 11.59, 5.45, 2.13], ["Ta", 5.46, 9.0, 11.49], ["Ta", 11.23, 7.21, 4.14], ["Ta", 1.39, 2.87, 5.13], ["Ta", 8.86, 11.08, 6.5], ["Ta", 8.83, 6.71, 2.07], ["Ta", 6.09, 7.16, 0.89], ["Ta", 6.58, 2.72, 4.22], ["Ta", 8.33, 8.65, 4.75], ["Ta", 6.11, 9.81, 6.65], ["Ta", 8.33, 8.28, 12.0], ["Ta", 3.61, 10.06, 9.14], ["Ta", 2.71, 2.86, 7.73], ["Ta", 5.41, 8.69, 3.91], ["Ta", 5.62, 0.0, 12.31], ["Ta", 7.79, 9.19, 2.17], ["Ta", 12.05, 2.83, 2.91], ["Ta", 3.58, 12.43, 7.26], ["Ta", 5.39, 10.41, 1.58], ["Ta", 10.85, 11.35, 0.62]]}, "run_times": ["melting and quenching, on the learned potential PET-MAD-XS, 3 runs (140 atoms): 974 to 1,102 s each on 4 vCPUs (AMD EPYC, Intel Xeon).", "relaxations with the learned potential PET-MAD, and not DFT, 3 runs (140 atoms): 42 to 84 s each on 4 vCPUs (AMD EPYC).", "PBEsol relaxation, in VASP, 4 runs (140 atoms): 663 to 3,017 s each on 32 vCPUs (AMD EPYC, Intel Xeon).", "r²SCAN single point with optical matrix elements, in VASP, 3 runs (140 atoms): 973 to 1,968 s each on 32 vCPUs (AMD EPYC, Intel Xeon).", "PBEsol single point with optical matrix elements, in VASP, 3 runs (140 atoms): 677 to 1,255 s each on 32 vCPUs (AMD EPYC).", "LDA single point with optical matrix elements, in VASP, 3 runs (140 atoms): 621 to 1,341 s each on 32 vCPUs (AMD EPYC)."]}